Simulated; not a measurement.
{"molecule": "ZrOF2", "what": "The cross section and rate for the ionisation of difluorooxozirconium by electrons, with its polarisability, in the gas", "formula": "F2OZr", "about": "Each species is calculated as one molecule in vacuum, in its lowest form found. Molecules are chosen to fill series, and some have never been made.", "series": ["The ions of MOF2, in the gas", "The ions of Zr(O)X2, in the gas", "The ions of ZrOFₙ, in the gas"], "method": {"structure": "The lowest form found of the neutral, a singlet, from starts that the learned potential OrbMol-v2 proposed. It was relaxed in ωB97X-D3(BJ), in PySCF.", "cross_section": "The binary-encounter-Bethe (BEB) model of Kim and Rudd (Phys. Rev. A 50, 3954), a formula with no fitted constant, on the binding and kinetic energies of Hartree–Fock orbitals from PySCF 2.15.1. Those are in def2-TZVP. The level with the largest share (100%) of the orbital that ωB97X-D3(BJ)'s ion lacks is moved to ωB97M-V's vertical ionisation energy, as is any that lies above that, and the others keep Hartree–Fock's energies, which are often too deep. The rates depend strongly on those levels, so they're rougher than the peak. It's the total over all the ions that a collision gives, but leaves out excitation followed by autoionisation. Orbitals of like energies are listed together. Atoms beyond Ne have that basis uncontracted, and SBKJC core potentials, after Huo and Kim (Chem. Phys. Lett. 319, 576). Ionisation from those cores is left out.", "on_G₀W₀'s_levels": "The same sum, on ωB97X-D3(BJ)'s orbitals in that basis, with their binding energies from PySCF's G₀W₀ (density-fitted, by analytic continuation), and with no level moved. Each estimates a band of the photoelectron spectrum, without spin–orbit coupling, though beyond about 20 eV a real band often breaks up into satellites. Levels that DFT puts deeper than 40 eV only keep DFT's energies, and are marked so. A level's make-up is Löwdin's, in the free atoms' orbitals.", "dipole_and_polarisability": "ωB97M-V without its VV10 term, in PySCF, with all electrons in x2c-TZVPPall and diffuse functions. The polarisability is the electronic part alone, from the dipole in small static fields."}, "checks_against_measurements": ["On 1 measured peak cross section of a transition metal's compound, BEB on Hartree–Fock's levels is off by 0.30 Å² (2.0%), but that is too few to judge. BEB on G₀W₀'s levels is off by 9.7%.", "The rates, and the cross sections away from the peak, aren't checked.", "On 23 measured first photoelectron bands of transition metals' compounds (mostly closed shells), G₀W₀ is off by a mean of 0.25 eV (2.6%) and at most 0.7 eV, which passes the limit of 5% that was set beforehand. Their deeper levels aren't checked.", "On 16 measured polarisabilities (of hydrides, halides, three metallocenes and OsO4), ωB97M-V is off by a mean of 0.31 Å³ (3.6%), which passes the limit of 6% that was set beforehand, as do its trends. It had no case like this one, so this counts as unchecked."], "vertical_ionisation_energy_eV": {"ωB97M-V": 11.34, "PBE0-D3(BJ)": 11.23, "r²SCAN-D4": 11.13, "B2GP-PLYP-D3(BJ)": 11.61, "CCSD(T)": 11.61}, "Hartree–Fock_orbitals_[binding_eV,kinetic_eV,electrons]": [[12.8, 57.7, 2, "moved to the ionisation energy"], [12.9, 51.9, 2], [13.1, 65.8, 2], [16.8, 81.3, 4], [17.1, 78.5, 4], [17.8, 79.3, 4], [31.3, 80.2, 2], [39.5, 87.6, 2], [41.0, 94.2, 2], [43.2, 46.4, 2], [44.7, 48.9, 2], [44.8, 60.8, 2], [70.3, 27.6, 2], [558.5, 794.6, 2], [714.5, 1013.4, 4]], "BEB_cross_section_Å²": {"12 eV": 0.0437, "15 eV": 0.45, "20 eV": 1.56, "30 eV": 3.66, "50 eV": 5.77, "70 eV": 6.69, "100 eV": 7.07, "200 eV": 6.35, "500 eV": 4.12, "1000 eV": 2.6}, "its_peak": {"eV": 106, "Å²": 7.08}, "BEB_rate_coefficient_for_Maxwellian_electrons_m³_per_s": {"kT = 2 eV": {"value": 6.1e-17, "with_the_methods'_highest_and_lowest_ionisation_energies": [5.6e-17, 6.6e-17]}, "kT = 3 eV": {"value": 6.7e-16, "with_the_methods'_highest_and_lowest_ionisation_energies": [6.3e-16, 7e-16]}, "kT = 5 eV": {"value": 5.6e-15, "with_the_methods'_highest_and_lowest_ionisation_energies": [5.4e-15, 5.7e-15]}, "kT = 10 eV": {"value": 3.6e-14, "with_the_methods'_highest_and_lowest_ionisation_energies": [3.5e-14, 3.6e-14]}}, "on_G₀W₀'s_levels": {"G₀W₀_levels_[binding_eV,kinetic_eV,electrons,make-up]": [[11.6, 61.6, 2, "77% O 2p"], [11.6, 68.3, 2, "72% O 2p"], [12.0, 54.8, 2, "74% O 2p"], [14.6, 82.2, 4, "95% F 2p"], [14.9, 78.0, 4, "88% F 2p"], [15.5, 78.4, 4, "84% F 2p"], [26.3, 82.7, 2, "78% O 2s"], [34.3, 102.1, 2, "79% F 2s"], [35.5, 104.9, 2, "85% F 2s"], [39.1, 42.4, 4, "90% Zr 4p"], [39.8, 47.4, 2, "80% Zr 4p"], [61.8, 27.6, 2, "97% Zr 4s", "DFT's"], [522.2, 793.9, 2, "100% O 1s", "DFT's"], [672.9, 1012.9, 4, "100% F 1s", "DFT's"]], "BEB_cross_section_Å²": {"12 eV": 0.0455, "15 eV": 0.622, "20 eV": 2.26, "30 eV": 4.64, "50 eV": 7.04, "70 eV": 8.01, "100 eV": 8.35, "200 eV": 7.38, "500 eV": 4.73, "1000 eV": 2.97}, "its_peak": {"eV": 100, "Å²": 8.35}, "BEB_rate_coefficient_for_Maxwellian_electrons_m³_per_s": {"kT = 2 eV": 9.2e-17, "kT = 3 eV": 9.8e-16, "kT = 5 eV": 7.7e-15, "kT = 10 eV": 4.6e-14}, "agreement": "Its first level, at 11.58 eV, is 2% above ωB97M-V's vertical ionisation energy. Its peak is 18% above that on Hartree–Fock's levels, and its rate at kT = 3 eV is 45% above theirs."}, "in_ωB97M-V": {"dipole_moment_D": 3.67, "mean_polarisability_Å³": 5.28}, "atoms_in_ωB97X-D3(BJ)_Å": "Zr 0.000 0.000 0.000; O 0.268 -1.662 0.416; F -1.872 0.437 -0.300; F 1.248 1.228 0.847", "run_times": ["ωB97X-D3(BJ) relaxations of a neutral species, with its vibrations, and its single points in four functionals and with spin–orbit coupling, and its ions at that structure, its Hartree–Fock orbitals and its dipole in small fields, in PySCF (4 atoms): 288 s on 4 vCPUs (Intel Xeon).", "ωB97X-D3(BJ) single points of a neutral and its cation, with the neutral's Hartree–Fock orbitals and G0W0 levels, in PySCF (4 atoms): 48 s on 4 vCPUs (Intel Xeon)."]}